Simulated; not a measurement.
{"formula": "YSi2", "space_group": "P6/mmm", "property": "Raman spectrum", "method": {"name": "harmonic modes at Γ, from force constants by perturbation theory in r²SCAN", "program": "The DFT code, with our own scripts for the modes and their symmetries", "known_error": "In our tests on 8 metals, half of 23 measured Raman lines were met within 2.1%, but three were 13 to 15% off."}, "notes": ["Only a few kinds of bond are examined in naming a mode's motion, so it may also stretch others.", "The lines' areas aren't calculated.", "The k-points can move a metal's low modes far: in our tests a denser mesh raised one by half in one metal, and made a large imaginary one real in another.", "Wavevectors q are in the reciprocal axes of the conventional cell.", "The remaining notes are on the crystal's structure and ground state.", "A real form can lie above another if it is made at high pressure or temperature. DFT can also misrank two forms, as r²SCAN puts rutile above anatase, and hcp Co above bcc."], "caution": "Some of these results are doubtful; see the notes after them.", "values": {"lines_allowed_by_symmetry": 1, "strongest_line_cm-1": 416, "strongest_line_percent_of_area": null, "strongest_line_efficiency_1e-9_per_cm_per_sr": null, "total_efficiency_1e-9_per_cm_per_sr": null, "lines": [{"frequency_cm-1": 416, "symmetry": "E2g", "kinetic_energy_and_motion": "Si 100%; stretches Si–Si"}], "optical_modes_by_where_symmetry_allows_them": {"Raman": "E2g", "infrared": "A2u + E1u", "neither Raman nor infrared": "B1g"}}, "structure": {"cell": {"a": 4.066, "c": 4.002}, "sites": [["Y", "1a", 0, 0, 0], ["Si", "2d", "1/3", "2/3", 0.5]], "relaxed_in": "r²SCAN", "starting_structure": "a calculated one from the Materials Project"}, "ground_state": {"method": "r²SCAN", "program": "dft", "energy_above_hull_meV_per_atom": 96, "magnetic_order": "none"}, "notes_on_the_results": {"notes": ["In r²SCAN the crystal has no gap, so any laser would be in resonance.", "Its harmonic spectrum, by frozen waves, leaves it unsettled whether any mode is imaginary. The lowest came out at 17i cm⁻¹ at q = (1/8, 1/8, 0).", "The remaining notes are on the crystal's structure and ground state.", "Another structure of this formula, one from the Materials Project in space group I4_1/amd, lies 17 meV per atom below the crystal."]}, "run_times": {"this_property": ["r²SCAN DFPT Γ-point phonons with their ground state (3 atoms, 16×16×16 k-mesh): 83 s on 16 vCPUs (AMD EPYC)."]}}